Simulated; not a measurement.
{"formula": "LaCu2ZnGa", "space_group": "I-4m2", "property": "orbital make-up of the electronic states", "method": {"name": "r²SCAN, with Löwdin's projections of the states", "program": "our DFT code", "known_error": "In our tests on 61 crystals, our DFT code and VASP agreed within 0.05 eV on a centre and 1 point on a share nine times in ten, but another choice of orbitals often changes a share by 10 to 60% of itself, and typically moves a centre by 0.1 eV, or by 0.3 for an early metal's d and 0.7 for a metal's p."}, "notes": ["Our DFT code projects the states on free atoms' orbitals, made orthogonal by Löwdin's method, and our own script averages over energy, so counts and shares are approximate.", "A shell's centre is the mean energy of the middle 80% of its filled states, over all its element's atoms, and its marks are the means around their 10% and 90% points. Its count includes its share of the bonds, so a formally empty shell has one too.", "In our tests against measurement (in arXiv:1505.05245 and arXiv:2007.11150), r²SCAN put the d states of Zn and Cd 1.6 to 3.2 eV too high.", "Energies are from the Fermi level, and states are counted down to −12 eV, or −17 for La 5d, Zn 3d, Ga 4s and Ga 4p. A shell may have gaps between its marks, so its centre is a mean and needn't be a level. Weight in a distant band can pull a mark far out, and the centre too.", "Densities of states are of both spins, and are converged to about 5%, except beside narrow peaks and in dips. Those at the Fermi level are averaged over about 0.1 eV, so beside a steep edge they take in its tail.", "The rest of the states lies in shells that aren't named, such as most elements' outer s, or in no orbital, as between the atoms. Most metals' empty p shells aren't projected on, so their neighbours' counts and shares take in part of that weight.", "The d shell of La is wide enough to take in part of the neighbours' states, so its weight in the filled states and at the Fermi level can be too high.", "The f shell of La is empty in the free atom, so its count is mixed in from other states, and its weight in the filled states and at the Fermi level depends much on the projection."], "values": {"filled_shells": {"La 5d": {"electrons_per_atom": 2.4, "centre_eV": -2.25, "lower_mark_eV": -6.1, "upper_mark_eV": -0.2}, "La 4f": {"electrons_per_atom": 0.2, "centre_eV": -1.62, "lower_mark_eV": -4.3, "upper_mark_eV": -0.2}, "Cu 3d": {"electrons_per_atom": 9.7, "centre_eV": -3.21, "lower_mark_eV": -3.9, "upper_mark_eV": -2.5}, "Zn 3d": {"electrons_per_atom": 10.0, "centre_eV": -7.38, "lower_mark_eV": -7.5, "upper_mark_eV": -7.1}, "Ga 4s": {"electrons_per_atom": 1.4, "centre_eV": -6.33, "lower_mark_eV": -8.4, "upper_mark_eV": -1.8}, "Ga 4p": {"electrons_per_atom": 2.7, "centre_eV": -2.55, "lower_mark_eV": -6.0, "upper_mark_eV": -0.3}}, "states_at_the_fermi_level_per_eV_per_atom": 0.76, "mean_states_per_eV_per_atom_in_ranges_from_the_fermi_level": {"−1.5 to 0 eV": 0.51, "−0.3 to 0 eV": 0.64, "0 to 0.3 eV": 0.65, "0 to 1.5 eV": 0.46}, "shares_at_the_fermi_level_percent": {"La 5d": 36, "Ga 4p": 26, "Cu 3d": 7, "La 4f": 3, "Ga 4s": 1, "the rest": 26}, "states_at_the_fermi_level_per_eV_per_atom_of_its_element": {"La 5d": 1.38, "La 4f": 0.12, "Cu 3d": 0.13, "Zn 3d": 0.015, "Ga 4s": 0.043, "Ga 4p": 0.98}}, "structure": {"cell": {"a": 4.217, "c": 10.258}, "sites": [["La", "2a", 0, 0, 0], ["Cu", "4e", 0, 0, 0.3796], ["Zn", "2c", 0, 0.5, 0.25], ["Ga", "2d", 0, 0.5, 0.75]], "relaxed_in": "r²SCAN", "starting_structure": "a calculated one from the Alexandria database"}, "ground_state": {"method": "r²SCAN", "program": "our DFT code", "energy_above_hull_meV_per_atom": 61, "magnetic_order": "none"}, "notes_on_the_results": {"notes": ["Within 1.5 eV of the Fermi level the density of states, per eV and atom and averaged over about 0.1 eV, is highest (0.76) at the Fermi level. It stays above half of that from −1.33 to +0.83 eV. Within 1.5 eV of the Fermi level it is lowest (0.24) at +1.45 eV."]}, "run_times": {"this_property": ["Our DFT code, r²SCAN single point with density of states (5 atoms, 9×9×9 k-mesh, 17×17×17 k-mesh for the density of states): 67 s on 4 vCPUs (AMD EPYC)."]}}